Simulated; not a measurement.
{"formula": "SrCuMg(PO4)2", "space_group": "P-1", "property": "magnetic ground state among collinear orders", "method": {"name": "r²SCAN", "program": "dft", "known_error": "On insulators without a U in our tests, it told rightly whether a magnet has a net moment or is an antiferromagnet in 124 of 135, missed measured ordered moments by 0.4 μB on average, and gave an order to 9 of 22 that really have none. Its competing phases and elements may have used one too. Put on one zero, their energies agreed within 0.13 meV per atom in nine of ten, but about one magnetic run in fifty ended in another state."}, "notes": ["The moments are spins alone, and a site's is that within a sphere whose radius is about 0.4 of its atom's shortest bond.", "A label such as O1 counts that element's sites, in the structure's order."], "caution": "Some of these results are doubtful; see the notes after them.", "values": {"magnetic_order": "antiferromagnetic", "kind_of_order_is_decided_in_this_method": true, "net_moment_μB_per_formula_unit": 0.0, "site_moments_μB": {"Cu": [0.71, -0.71], "O1": [0.05, -0.05], "O2": [0.05, -0.05], "O4": [0.05, -0.05], "O7": [0.06, -0.06]}, "list_of_orders": [{"order": "spins opposed in none of the Cu–Cu pairs at 2.91 Å, all at 4.42 Å, none at 4.52 Å and all at 7.85 Å", "energy_meV_per_magnetic_atom": -1.1}, {"order": "spins opposed in none of the Cu–Cu pairs at 2.91 Å, all at 4.42 Å, none at 4.52 Å and none at 7.85 Å", "energy_meV_per_magnetic_atom": -1.1}, {"order": "spins opposed in all of the Cu–Cu pairs at 2.91 Å, all at 4.42 Å, all at 4.52 Å and none at 7.85 Å", "energy_meV_per_magnetic_atom": -0.9}, {"order": "the ground state's order (spins opposed in all of the Cu–Cu pairs at 2.91 Å, all at 4.42 Å, all at 4.52 Å and all at 7.85 Å)", "energy_meV_per_magnetic_atom": -0.9}, {"order": "parallel spins", "energy_meV_per_magnetic_atom": 0}]}, "structure": {"cell": {"a": 5.608, "b": 6.594, "c": 9.093, "alpha": 109.23, "beta": 101.69, "gamma": 99.38}, "sites": [["Sr", "2i", 0.2348, 0.2005, 0.4383], ["Cu", "2i", 0.1424, 0.8545, 0.0461], ["Mg", "2i", 0.4992, 0.4186, 0.15], ["P", "2i", 0.1097, 0.5732, 0.2559], ["P", "2i", 0.3429, 0.0275, 0.7991], ["O", "2i", 0.1181, 0.4029, 0.0919], ["O", "2i", 0.1224, 0.9347, 0.8562], ["O", "2i", 0.1388, 0.4806, 0.7022], ["O", "2i", 0.153, 0.8046, 0.2482], ["O", "2i", 0.2476, 0.9874, 0.6212], ["O", "2i", 0.3417, 0.5558, 0.3725], ["O", "2i", 0.4496, 0.1024, 0.1748], ["O", "2i", 0.4603, 0.2766, 0.9058]], "relaxed_in": "r²SCAN", "starting_structure": "a calculated one from the Materials Project"}, "ground_state": {"method": "r²SCAN", "program": "dft", "energy_above_hull_meV_per_atom": 11}, "notes_on_the_results": {"notes": ["By their coarse meshes of k-points, the list's energies can be several meV off.", "Spins are opposed in all of the Cu–Cu pairs at 2.91 Å. The spins form alternating (0 1 −1) layers, 2.3 to 3.7 Å apart.", "This is the lowest state found from 17 collinear starts. The list's distances and energies, per Cu, are from rougher runs with fewer k-points, on the structure relaxed from parallel spins. With the full k-points, and relaxed only where that promised a gain, this state lies 0.9 meV per Cu below parallel spins. Relaxing this order promised next to no gain, so its structure is the one to which the parallel start relaxed. The order that is lowest in the list has no final run to set against this one, so the pattern of the opposed spins is in doubt. The list leaves out further states, from −0.6 up.", "Without a U, the gap in r²SCAN of a compound with moments on an open d shell can be several times too narrow."]}}